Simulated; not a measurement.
{"formula": "Fe2CoAuN", "space_group": "P4/mmm", "property": "magnetocrystalline anisotropy and orbital moments", "method": {"name": "r²SCAN with spin–orbit coupling, in the projected form, by second variation, summed by tetrahedra, without the spins' canting", "program": "dft", "known_error": "On 20 ferromagnetic metals in our tests, given their measured structures and orders, it had the measured easy direction for 16 and the anisotropy constant within a factor of two for 10, but another order can reverse its sign. r²SCAN has no unique form for spins that can tilt. On 60 random magnets with small cells, in the DFT code but with smearing, older PAW data and coarser k-meshes, the spin–orbit part in its multicollinear form, which we trust less, differed from the projected form's by a median of 21%, and had the other sign for 6."}, "notes": ["The anisotropy is for 0 K, and includes the dipolar energy. We haven't tested the orbital moments against measurements.", "The remaining notes are on the crystal's structure and ground state.", "r²SCAN can give a metal moments that are too large, or that the real one lacks, and can choose the wrong order."], "caution": "Some of these results are doubtful; see the notes after them.", "values": {"anisotropy_constant_MJ_per_m3": 0.16, "anisotropy_energy_meV_per_magnetic_atom": 0.02, "easy_axis": "c", "direction_is_clear_of_the_k_point_error": false, "spin_magnetisation_T": 1.44, "orbital_moments_μB": {"spins along c": {"Fe": 0.073, "Co": 0.071, "Au": 0.056, "N": 0.004}, "spins along a": {"Fe": 0.056, "Co": 0.062, "Au": 0.053, "N": 0.003}}}, "structure": {"cell": {"a": 3.866, "c": 3.871}, "sites": [["Fe", "2e", 0, 0.5, 0.5], ["Co", "1a", 0, 0, 0], ["Au", "1c", 0.5, 0.5, 0], ["N", "1b", 0, 0, 0.5]], "relaxed_in": "r²SCAN", "starting_structure": "a calculated one from the Alexandria database"}, "ground_state": {"method": "r²SCAN", "program": "dft", "energy_above_hull_meV_per_atom": 89, "magnetic_order": "ferromagnetic"}, "notes_on_the_results": {"notes": ["Spin–orbit coupling is added to the collinear state by second variation. In r²SCAN the spin moments within atomic spheres are Fe 2.63, Co 1.59, Au 0.08 μB. The magnetic atoms are taken to be those of Fe and Co.", "The easy axis comes out as c. Spins at right angles to it, along a, cost 0.0198 meV per magnetic atom more, so K = 0.164 MJ/m³, to within about 0.197 from the k-points and how they are summed. K is too near its error, so which direction is easier isn't settled.", "In meV per magnetic atom, the energy along a less that along c is made of −0.0134 from spin–orbit coupling in second variation with smearing, +0.0475 from removing the smearing and −0.0143 from the dipolar fields between the atoms (without a sample's shape). Half the change in each element's spin–orbit energy is Fe +0.3533, Co −0.0755, Au −0.2850, N +0.0018. That splits what two elements cause together equally between them, and would add up to the first part if second order were exact. The shares leave out what removing the smearing adds, so they are at best a rough guide to which element causes the anisotropy.", "Orbital moments are means over a site's atoms, projected on orthogonalised (Löwdin) atomic orbitals, in second variation, and positive where parallel to the atom's spin.", "The anisotropy field 2|K|/M would be 0.286 T and the hardness 0.31, but no field, magnetic hardness or energy product is given as a value, since K's sign isn't settled.", "The elements' parts nearly cancel, so second variation may be far off a self-consistent result.", "The dipolar part is summed over the spin density of the run without spin–orbit coupling. It leaves out each atom's field on itself, taking an atom to be all the points that lie nearest to it. With touching spheres as the atoms, it would be −0.0105 meV per magnetic atom, in place of −0.0143.", "In its projected form, r²SCAN sees the spin density only along the direction that is being tested, so a tilt of the spins away from that direction has no exchange field. Symmetry lets the spins cant when they lie along some of these directions. The projected form leaves out the energy of that canting, which can exceed the whole anisotropy, and reverse its sign.", "By the DFT code's own check, second variation's spin–orbit part may be off even in sign, through terms of higher order in the coupling or too coarse a k-mesh.", "By the DFT code's own check, the state without spin–orbit coupling may be unstable. No lower one was sought, and it could have another anisotropy.", "The finest k-mesh has 18,522 points. The directions' energies are summed on it by tetrahedra, which have no smearing but converge more slowly with the k-mesh. The density, the spin and orbital moments and the elements' shares have a Gaussian smearing of 0.1 eV. The PAW data and the cutoff, of 561 eV, are the defaults of the DFT code.", "The remaining notes are on the crystal's structure and ground state.", "The search of magnetic orders also led to another form, with space group Pmmm and 11.62 Å³ per atom, which is 3 meV per atom lower."]}, "run_times": {"this_property": ["r²SCAN single point (5 atoms, 686 k-points, spin-polarised): 13 s on 4 vCPUs (Intel Xeon).", "NumPy and SciPy, dipolar sum over the spin density: 2 s on 4 vCPUs (Intel Xeon).", "r²SCAN single point with force-theorem magnetic anisotropy, continued from the converged state, 2 runs (5 atoms, 686 k-points, spin-polarised): 84 s (5,488-point k-mesh for the non-self-consistent bands) and 3.1 min (18,522-point k-mesh for the non-self-consistent bands) on 4 vCPUs (Intel Xeon).", "Together these used 19 vCPU-minutes."]}}